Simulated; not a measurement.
{"formula": "Pd4Au4Bi", "space_group": "I4/mmm", "property": "orbital make-up of the electronic states", "method": {"name": "r²SCAN, with Löwdin's projections of the states", "program": "our DFT code", "known_error": "In our tests on 61 crystals, our DFT code and VASP agreed within 0.05 eV on a centre and 1 point on a share nine times in ten, but another choice of orbitals often changes a share by 10 to 60% of itself, and typically moves a centre by 0.1 eV, or by 0.3 for an early metal's d and 0.7 for a metal's p."}, "notes": ["Our DFT code projects the states on free atoms' orbitals, made orthogonal by Löwdin's method, and our own script averages over energy, so counts and shares are approximate.", "A shell's centre is the mean energy of the middle 80% of its filled states, over all its element's atoms, and its marks are the means around their 10% and 90% points. Its count includes its share of the bonds, so a formally empty shell has one too.", "Energies are from the Fermi level, and states are counted down to −12 eV, or −17 for Bi 6s and Bi 6p. A shell may have gaps between its marks, so its centre is a mean and needn't be a level. Weight in a distant band can pull a mark far out, and the centre too.", "Densities of states are of both spins, and are converged to about 5%, except beside narrow peaks and in dips. Those at the Fermi level are averaged over about 0.1 eV, so beside a steep edge they take in its tail.", "The rest of the states lies in shells that aren't named, such as most elements' outer s, or in no orbital, as between the atoms. Most metals' empty p shells aren't projected on, so their neighbours' counts and shares take in part of that weight.", "These states are calculated without spin–orbit coupling, which would split Au 5d and Bi 6p."], "structure": {"cell": {"a": 8.763, "c": 4.023}, "sites": [["Pd", "8h", 0.3313, 0.3313, 0], ["Au", "8i", 0.3357, 0, 0], ["Bi", "2a", 0, 0, 0]], "relaxed_in": "r²SCAN", "starting_structure": "a calculated one from the Alexandria database"}, "values": {"filled_shells": {"Pd 4d": {"electrons_per_atom": 9.4, "centre_eV": -2.39, "lower_mark_eV": -4.7, "upper_mark_eV": -1.0}, "Au 5d": {"electrons_per_atom": 9.7, "centre_eV": -4.3, "lower_mark_eV": -6.0, "upper_mark_eV": -2.0}, "Bi 6s": {"electrons_per_atom": 1.8, "centre_eV": -11.16, "lower_mark_eV": -12.5, "upper_mark_eV": -2.1}, "Bi 6p": {"electrons_per_atom": 3.0, "centre_eV": -4.58, "lower_mark_eV": -6.6, "upper_mark_eV": -1.0}}, "states_at_the_fermi_level_per_eV_per_atom": 0.34, "mean_states_per_eV_per_atom_in_ranges_from_the_fermi_level": {"−1.5 to 0 eV": 1.1, "−0.3 to 0 eV": 0.36, "0 to 0.3 eV": 0.4, "0 to 1.5 eV": 0.34}, "shares_at_the_fermi_level_percent": {"Pd 4d": 38, "Bi 6p": 17, "Au 5d": 14, "Bi 6s": 2, "the rest": 29}, "states_at_the_fermi_level_per_eV_per_atom_of_its_element": {"Pd 4d": 0.29, "Au 5d": 0.1, "Bi 6s": 0.06, "Bi 6p": 0.52}}, "ground_state": {"method": "r²SCAN", "program": "our DFT code", "energy_above_hull_meV_per_atom": 40, "magnetic_order": "none"}, "notes_on_the_results": {"notes": ["Within 1.5 eV of the Fermi level the density of states, per eV and atom and averaged over about 0.1 eV, is highest (2.21) at −1.30 eV. It stays above half of that from −1.78 to −0.83 eV, which reaches beyond those 1.5 eV. Within 1.5 eV of the Fermi level it is lowest (0.28) at +1.00 eV."]}, "run_times": {"this_property": ["Our DFT code, r²SCAN single point with density of states (9 atoms, 10×10×10 k-mesh, 18×18×18 k-mesh for the density of states): 33 s on 16 vCPUs (AMD EPYC)."]}}